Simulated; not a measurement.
{"formula": "YNb6Sn6", "space_group": "Immm", "property": "relaxed structure and formation energy", "method": {"name": "r²SCAN", "program": "dft", "known_error": "On alloys and other crystals with few anions or none in our tests, it missed measured formation enthalpies by 0.05 eV per atom and volumes by 1.5% on average. Its competing phases and elements may have used any of our builds. Put on one zero, their energies agreed within 0.13 meV per atom in nine of ten, but about one magnetic run in fifty ended in another state."}, "notes": ["A learned potential took the relaxation's first steps, and DFT finished it. No distortion of lower symmetry was looked for, except any that an order of spins or orbitals brings, so the crystal may be unstable against one.", "The values with spin–orbit coupling rest on a further run, with no atom moved. All the others leave it out.", "The hull is built from a list of measured and predicted phases of these elements, in the same method. Most of those were relaxed by a learned potential and then loosely by DFT, which in a few left the potential's cell as it was.", "In our tests the cohesive energies of 22 transition metals missed by 0.4 eV per atom on average, and a compound carries its elements' errors in proportion.", "The states at the Fermi level are averaged over about 0.1 eV.", "A label such as Nb1 counts that element's sites, in the structure's order.", "r²SCAN puts grey tin, the reference for Sn, about 0.1 eV per atom too far below white tin, the metal (against the real difference in Mehl et al., arXiv:2010.07168). So a metal's formation energy can be about 0.1 eV too high for each Sn atom, as our fit to measured intermetallics also finds, with a wide scatter. That changes its energy above the hull only where elemental Sn is a competing phase."], "values": {"formation_energy_eV_per_atom": -0.349, "energy_above_hull_meV_per_atom": 10, "cohesive_energy_eV_per_atom": 5.14, "band_gap_eV": 0.0, "states_at_fermi_level_per_eV_per_atom": 0.25, "unenhanced_sommerfeld_coefficient_mJ_per_K2_per_mol_of_atoms": 0.58, "density_g_per_cm3": 8.12, "volume_Å3_per_atom": 21.38, "magnetic_order": "none", "formation_energy_with_spin_orbit_eV_per_atom": -0.35, "band_gap_with_spin_orbit_eV": 0.0, "states_at_fermi_level_with_spin_orbit_per_eV_per_atom": 0.24, "dimensions_of_bonding": 3, "is_polar": false, "nearest_neighbours_Å": {"Nb–Nb": 2.89, "Nb–Sn": 2.91, "Y–Sn": 3.14}, "neighbours": {"Y": "8 Sn (2 at 3.14 and 6 at 3.33 Å)", "Nb1": "4 Nb at 2.89 Å and 6 Sn (2 at 2.91, 2 at 2.93 and 2 at 2.98 Å)", "Nb2": "4 Nb at 2.89 Å and 6 Sn (2 at 2.92, 2 at 2.93 and 2 at 2.98 Å)", "Sn1": "6 Nb at 2.98 Å, 1 Y at 3.14 Å and 1 Sn at 3.31 Å", "Sn2": "6 Nb (2 at 2.91 and 4 at 2.92 Å), 1 Y at 3.33 Å and 3 Sn at 3.35 Å", "Sn3": "6 Nb at 2.93 Å, 3 Sn (1 at 3.28 and 2 at 3.35 Å) and 2 Y at 3.33 Å"}, "shortest_distances_of_other_pairs_Å": {"Y–Nb": 3.76}, "lowest_mixture_of_other_formulas": [{"formula": "YNb6Sn5", "space_group": "R-3m", "share_of_atoms": 0.923, "formation_energy_eV_per_atom": -0.367, "structure_is_by_analogy": true}, {"formula": "Sn", "share_of_atoms": 0.077}], "energy_above_that_mixture_meV_per_atom": -11}, "measured": ["Measured on YNb6Sn6 (P6/mmm): volume 20.92 Å³/atom (293 K, diffraction)."], "structure": {"cell": {"a": 5.788, "b": 9.592, "c": 10.014}, "sites": [["Y", "2a", 0, 0, 0], ["Nb", "4h", 0, 0.2473, 0.5], ["Nb", "8k", 0.25, 0.25, 0.25], ["Sn", "4g", 0, 0.3272, 0], ["Sn", "4i", 0, 0, 0.3325], ["Sn", "4j", 0.5, 0, 0.1639]], "relaxed_in": "r²SCAN", "before_relaxation": {"source": "a calculated one from the Alexandria database", "space_group": "Immm", "cell": {"a": 5.803, "b": 9.636, "c": 10.05}, "sites": [["Y", "2a", 0, 0, 0], ["Nb", "4h", 0, 0.2478, 0.5], ["Nb", "8k", 0.25, 0.25, 0.25], ["Sn", "4g", 0, 0.3266, 0], ["Sn", "4i", 0, 0, 0.3331], ["Sn", "4j", 0.5, 0, 0.1645]]}}, "notes_on_the_results": {"notes": ["The formation energy is relative to hcp Y (ferromagnetic in r²SCAN, unlike the real metal; the moments lower that metal by about 40 meV per Y atom), bcc Nb and grey Sn.", "The crystal lies 10 meV per atom above another structure of this formula, a measured one (COD 4328405) in space group P6/mmm. That structure has a formation energy of −0.360 eV per atom and 21.4 Å³ per atom, and is listed with 13 atoms in its primitive cell. On its own mesh of k-points, that structure's gap is zero in r²SCAN.", "No lower state came from starting with parallel spins."]}, "run_times": {"relaxation_and_ground_state": ["The learned potential PET-MAD, first guess at the structure, which DFT may not use (13 atoms): 10 s on 4 vCPUs (Intel Xeon).", "r²SCAN single point, 2 runs (13 atoms): 8 s (144 k-points, light settings) and 20 s (32 k-points, spin-polarised) on 4 vCPUs.", "r²SCAN single point, 3 runs (13 atoms): from 8 s (320 k-points) to 11 s (144 k-points, spin-polarised, light settings) on 16 vCPUs, summing to 28 s.", "r²SCAN relaxation (13 atoms, 160 k-points, 6 steps): 13 s on 16 vCPUs (AMD EPYC).", "r²SCAN single point with band energies (13 atoms, 160 k-points, bands at 136 k-points): 14 s on 16 vCPUs (AMD EPYC).", "r²SCAN single point with density of states (13 atoms, 75 k-points, 600-point k-mesh for the density of states): 14 s on 16 vCPUs (Intel Xeon).", "r²SCAN+SOC single point with density of states (13 atoms, 75 k-points, 600-point k-mesh for the density of states): 35 s on 16 vCPUs (AMD EPYC).", "Together these used 30 vCPU-minutes."]}}